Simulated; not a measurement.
{"title": "A matched pair for the selective deposition of Al₂O₃: AlCl₃, with aniline as the inhibitor, on Mo(110) and on SiO₂", "precursor": "AlCl₃ [aluminium trichloride]", "inhibitor": "aniline", "co-reactant": "H₂O [water]", "series": ["Selective deposition: AlCl₃ [aluminium trichloride], after aniline, on two surfaces. The first is each member in turn, and the second is amorphous SiO₂ with 4.1 OH per nm²", "Selective deposition: each precursor, after aniline, on two surfaces. The first is bare Mo(110), and the second is amorphous SiO₂ with 4.1 OH per nm²"], "method": "Plane-wave PAW DFT, on periodic slabs. Learned potentials quenched any glass and proposed the poses and paths, and r²SCAN+rVV10 refined the lowest, so it gives the structures, bond lengths and charges. The other functionals' energies are single points on those structures, with hybrids only where the slab has a gap. A lower pose or path may exist, and only a few sorts of first reaction were searched. On a layer those were up to three sorts at what is left of the surface, and one attack on the inhibitor.", "known_errors": "Such calculations failed our test of whether they predict a measured selectivity. A kinetic rule, which we fixed beforehand, turned their energies into a call of growth on one surface, on the other, or with no selectivity. It was right for 22 of 50 published cases (44%), where always saying “no selectivity” is right for 25. Of the 25 selective cases it got 6 and had 3 backwards, and it called 9 of the other 25 selective. Where all the functionals agreed it was right for 19 of 38. On 24 further cases it got 11, as does that same guess. This tests the slabs, the energies and that rule together, and says nothing of any one energy's accuracy. The simpler comparisons of rates that are given here weren't tested themselves, and neither they nor the methods' agreement should be read as a forecast of whether or where a film grows. Each surface is one small, ideal patch, which is taken to stay as it is. A rate is that of the most reactive site that was found, however scarce, so a face with few such sites can seem as reactive as one with many. Steps, grain boundaries, dirt, later reactions, the precursor's decomposition in the gas and the growth of nuclei are left out, so a ratio of first steps' rates isn't a film's selectivity. This method's transition states missed our check against measurements: r²SCAN+rVV10 put 18 of 19, mostly of small molecules on silicon and metals, lower against the gas than experiments do, and was off by 0.38 eV on average (76% of their mean size, or 3.7 decades in a rate at 250 °C), and rev-vdW-DF2 by 0.30 eV (59%). A second check judged r²SCAN+rVV10's mean errors by pass marks that we fixed beforehand. Its measurements are mostly of small molecules, and its desorptions mostly of weakly bound ones, near 200 K. The 55 free-energy barriers to desorption from metals were 22% off, mostly too high, which passes, but is no better than guessing one value for all (rev-vdW-DF2 was 30% off, mostly too low, and misses). Without Au and Ag r²SCAN+rVV10's error is 32%, which would miss. The 31 on bare oxides and graphite were 18% off, which passes (rev-vdW-DF2 was 29% off, and misses). The 20 prefactors of desorption were 1.5 decades off, mostly too high, which only just passes, but is no better than guessing one value for all. The 16 free-energy barriers to a first reaction on metals were 26% off, mostly too low, which misses (rev-vdW-DF2 was 26% off, mostly too low, and misses). The 14 free-energy barriers to a layer's decomposition on metals were 51% off, mostly too high, which misses, and is no better than guessing one value for all (rev-vdW-DF2 was 50% off, and misses). The worst was four times too high, in a perfect layer that left its fragments no free site, and 3 more layers gave no value. The 10 chances that a precursor reacts at a collision were 4.2 decades off, too high in 8, which misses, and is no better than guessing one value for all (rev-vdW-DF2 was 4.0 decades off, too high in 8, and misses). About half of those references are our estimates from the dose that saturates a face, whereas the calculation is for its best site. The 12 chances that H₂ or CH₄ reacts at a collision with a metal were 1.6 decades off, too high in 12, which passes (rev-vdW-DF2 was 1.0 decades off, too high in 10, and passes). The 43 full layers' densities were 27% off, which misses. On metals the outcome was right for 42 of 43 molecules that react on heating, and 18 of 27 that leave whole, which misses. Another 5 of its slowest cases hadn't ended. No rate was checked for a precursor of Mo, Ru or Hf, on a native oxide, or for any precursor on a layer. The SiO₂ slab isn't in its lowest form. The values here count from the slab as it was prepared, unless they say otherwise.", "definitions": "Energies are electronic ones, in eV, with no zero-point term. A binding energy, a top and a reaction energy count from the surface and the molecule apart, and are negative where they lie lower. A reaction's top is its highest saddle, or what stands in for one, and its products may lie higher still. Its barrier is that top above the whole molecule's bound state, as it's given. No barrier was searched between that state and the gas or a path's start, so the desorption barrier is taken as the binding's size. A reaction's values are those of the site where its path was followed, and its product may lie lower at another. A table of the fastest reaction's rates takes each method's own fastest at each temperature. But on a layer each reaction's way in from the gas was followed too, and gives the top where it's the harder step. A layer's loss counts from the intact layer, with any co-reactant apart. It's that of one of the better-held molecules, so a weaker one may go sooner, and the last ones later. A method that has no value for it is given r²SCAN+rVV10's in the fates. Those and the uptakes are a freshly dosed layer's, before any co-reactant. A star marks what is bound to the surface, and ·H a molecule or ligand that has taken up a hydrogen.", "rates": {"about": "Rates are by transition-state theory, from each named method's energies on r²SCAN+rVV10's structures, with a value for each temperature. The spread is the range of the methods' logarithms. rev-vdW-DF2 and optB88-vdW are close kin, so their agreement shows little. Gases are ideal, with their translation, rigid rotation, symmetry number and spin. Calculated vibrations are r²SCAN+rVV10's harmonic ones, of the whole molecule and of the surface's light atoms that it engages. A small imaginary one counts as real, and any under 50 cm⁻¹ is raised to that. Vibrations from the clean face are r²SCAN+rVV10's harmonic ones for the same sort of state without the inhibitor, so they leave out any entropy that crowding takes. Estimated vibrations come from a rule of ours, which turns a gas's rigid motions into soft vibrations and is fitted to calculated ones, so their prefactors are only typical ones. On 919 calculated states, most of them outside that fit, it misses the free energy's thermal part by 12% on average (about 13-fold in a rate at 280 °C), and by far more with bulky ligands, so it's shifted to match a like calculated state where there is one. Every site is taken to cover 0.2 nm², to match the calculated one, to ignore its neighbours and to trap each molecule that strikes it while it's empty. Desorption follows from that by detailed balance. “At once” marks a constant over kT/h, about 10¹³ s⁻¹, where this theory fails and no spread is given. A reaction's rate is how fast an unreacted site is converted for good, if that were its only reaction. A product can fall back until its by-product leaves, or until a further step uses it up, which is assumed to take a second. Only the time that a site spends unreacted is counted, so a rate can exceed that step's. A reaction with no barrier, whose product lies below the bound molecule, is taken straight from the gas, with no wait as that molecule, so its rate is an upper limit. A layer's group that leaves as a molecule counts as lost only once it's in the gas. An H atom that splits off an arriving molecule on a metal is assumed not to return. The rate includes the wait for a molecule, so it can't exceed the collisions, and methods that all reach that limit may still differ on the barrier. Tunnelling, other conformers and a weakly bound molecule's free gliding are left out, so the spread isn't the whole error. These are single steps on an ideal face, and not rates of growth.", "celsius": [150, 250, 350], "pressures_Pa": {"precursor": 10, "inhibitor": 100, "co-reactant": 100}}, "surfaces": {"Mo(110)": {"is": "bare Mo(110)", "work_function_eV": {"r²SCAN+rVV10": 4.74}}, "SiO₂": {"is": "amorphous SiO₂ with 4.1 OH per nm²", "note": "This is one patch of 1.5 nm² of one glass, whose sites differ from each other and from other patches'. It has strained small rings, and hollows about 5 Å deep.", "its_form_here": "These are the values of another form of the surface, 0.02 eV below the prepared one in r²SCAN+rVV10, to which it relaxed once a molecule was taken off.", "slab's_band_edges_from_the_vacuum_eV": {"r²SCAN+rVV10": {"highest_filled": -7.92, "lowest_empty": -1.73}, "HSE06-D3(BJ)": {"highest_filled": -8.86, "lowest_empty": -1.54}}}}, "precursor_on_the_clean_surfaces": {"Mo(110)": {"cell": "1.12 nm², 64 atoms before the gas, 3×3 k-points and 510 eV", "whole_molecule": {"held_by": "3 bonds between its Al and the face's Mo and 4 bonds between its Cl and the face's Mo", "shortest_distances_Å": {"its Al to the face's Mo": 2.58, "its Cl to the face's Mo": 2.59}, "its_most_stretched_bond": "Al–Cl, by 19%", "bader_charge_of_the_bound_molecule_e": -0.57, "binding_energy_eV": {"r²SCAN+rVV10": -2.89, "rev-vdW-DF2": -2.67, "optB88-vdW": -2.62, "spread": "0.27 eV (9%)"}, "vibrations": "calculated", "desorption": {"log10_prefactor_per_second_at_250_C": 16.3, "log10_rate_constant_per_second": {"r²SCAN+rVV10": [-16.9, -10.5, -6.3], "rev-vdW-DF2": [-14.3, -8.4, -4.5], "optB88-vdW": [-13.8, -8.0, -4.1], "spread": [3.1, 2.5, 2.2]}}}, "fastest_reaction_by_r²SCAN+rVV10_at_250_C": {"equation": "AlCl₃ → AlCl* + Cl* + Cl*", "doubts": ["Some of these results are doubtful; see the notes after them."], "sort": "a reaction in which its Al–Cl bond parts", "bader_charge_of_the_gas's_atoms_at_its_end_e": -0.84, "reaction_energy_eV": {"r²SCAN+rVV10": -3.89, "rev-vdW-DF2": -3.55, "optB88-vdW": -3.43, "spread": "0.46 eV (12%)"}, "vibrations": "calculated", "notes_on_the_results": {"doubts": ["No barrier was found on the path to its product, so its rate is an upper limit."]}}, "other_reactions": [{"equation": "AlCl₃ → AlCl* + Cl* + Cl*, in which further bonds part too", "doubts": ["Some of these results are doubtful; see the notes after them."], "r²SCAN+rVV10": {"reaction_energy_eV": -3.89}, "notes_on_the_results": {"doubts": ["Its saddle is very loose, or another motion's.", "Bonds other than its own changed too, and the energies include that."]}}]}, "SiO₂": {"cell": "1.45 nm², 101 atoms before the gas, 1×1 k-points and 540 eV", "whole_molecule": {"held_by": "1 bond between its Al and the face's O and 1 hydrogen bond between its Cl and the face's H", "shortest_distances_Å": {"its Al to the face's O": 1.85, "its Cl to the face's H": 2.28}, "its_most_stretched_bond": "Al–Cl, by 4%", "bader_charge_of_the_bound_molecule_e": 0.02, "binding_energy_eV": {"r²SCAN+rVV10": -1.88, "rev-vdW-DF2": -1.67, "optB88-vdW": -1.81, "HSE06-D3(BJ)": -1.91, "ωB97M-V": -1.79, "spread": "0.24 eV (13%)"}, "vibrations": "calculated", "desorption": {"log10_prefactor_per_second_at_250_C": 17.2, "log10_rate_constant_per_second": {"r²SCAN+rVV10": [-4.3, -0.2, 2.6], "rev-vdW-DF2": [-1.8, 1.8, 4.3], "optB88-vdW": [-3.5, 0.5, 3.1], "HSE06-D3(BJ)": [-4.7, -0.5, 2.3], "ωB97M-V": [-3.3, 0.7, 3.3], "spread": [2.9, 2.3, 2.0]}}}, "fastest_reaction_by_r²SCAN+rVV10_at_250_C": {"equation": "O–H* + AlCl₃ → O–AlCl₂* + HCl", "sort": "exchange of its Cl with the face's O–H", "lengths_at_its_top_Å": {"O–H, parting": 1.37, "H–Cl, forming": 1.43, "Al–O, forming": 1.78}, "reaction_energy_with_the_by_product_in_the_gas_eV": {"r²SCAN+rVV10": -0.86, "rev-vdW-DF2": -0.7, "optB88-vdW": -0.81, "HSE06-D3(BJ)": -0.85, "ωB97M-V": -0.87, "spread": "0.17 eV (20%)"}, "the_same_with_the_product_settled_to_a_lower_form_which_the_rates_do_not_use_eV": {"r²SCAN+rVV10": -1.38, "rev-vdW-DF2": -1.22, "optB88-vdW": -1.32, "HSE06-D3(BJ)": -1.36, "ωB97M-V": -1.35, "spread": "0.16 eV (12%)"}, "desorption_barrier_of_the_by_product_eV": {"r²SCAN+rVV10": 0.35, "rev-vdW-DF2": 0.29, "optB88-vdW": 0.31, "HSE06-D3(BJ)": 0.31, "ωB97M-V": 0.27, "spread": "0.08 eV (23%)"}, "vibrations": "calculated", "log10_prefactor_per_second_at_250_C": 11.8}}}, "inhibitor_on_the_clean_surfaces": {"Mo(110)": {"cell": "1.12 nm², 64 atoms before the gas, 3×3 k-points and 510 eV", "whole_molecule": {"held_by": "10 bonds between its C and the face's Mo and 1 bond between its N and the face's Mo", "shortest_distances_Å": {"its C to the face's Mo": 2.2, "its N to the face's Mo": 2.3}, "its_most_stretched_bond": "C–C, by 5%", "bader_charge_of_the_bound_molecule_e": -0.97, "binding_energy_eV": {"r²SCAN+rVV10": -3.47, "rev-vdW-DF2": -3.16, "optB88-vdW": -2.94, "spread": "0.53 eV (15%)"}, "vibrations": "calculated", "desorption": {"log10_prefactor_per_second_at_250_C": 19.2, "log10_rate_constant_per_second": {"r²SCAN+rVV10": [-22.3, -14.3, -9.0], "rev-vdW-DF2": [-18.6, -11.3, -6.4], "optB88-vdW": [-16.0, -9.2, -4.7], "spread": [6.3, 5.1, 4.3]}}}, "fastest_reaction_by_r²SCAN+rVV10_at_250_C": {"equation": "aniline → NHPh* + H*, by N–H scission", "doubts": ["Some of these results are doubtful; see the notes after them."], "sort": "scission of its N–H bond", "lengths_at_its_top_Å": {"N–H, parting": 1.4}, "bader_charge_of_the_gas's_atoms_at_its_end_e": -1.69, "reaction_energy_eV": {"r²SCAN+rVV10": -3.72, "rev-vdW-DF2": -3.34, "optB88-vdW": -3.16, "spread": "0.56 eV (15%)"}, "vibrations": "calculated", "log10_prefactor_per_second_at_250_C": 13.4, "notes_on_the_results": {"doubts": ["By r²SCAN+rVV10 at 250 °C its H could return within a second, so its rate holds only if that H is carried off.", "Its reaction energy is that of a lower form of the product, to which no way was calculated."]}}, "other_reactions": [{"equation": "aniline → C₆H₆N* + H*, by C–H scission", "r²SCAN+rVV10": {"reaction_energy_eV": -3.48}}]}, "SiO₂": {"cell": "1.45 nm², 101 atoms before the gas, 1×1 k-points and 540 eV", "whole_molecule": {"held_by": "1 hydrogen bond between its N and the face's H", "shortest_distances_Å": {"its N to the face's H": 1.73}, "bader_charge_of_the_bound_molecule_e": 0.11, "binding_energy_eV": {"r²SCAN+rVV10": -1.13, "rev-vdW-DF2": -1.03, "optB88-vdW": -1.3, "HSE06-D3(BJ)": -1.16, "ωB97M-V": -1.17, "spread": "0.27 eV (24%)"}, "vibrations": "calculated", "desorption": {"log10_prefactor_per_second_at_250_C": 17.4, "log10_rate_constant_per_second": {"r²SCAN+rVV10": [5.1, 7.5, 9.0], "rev-vdW-DF2": [6.3, 8.5, 9.9], "optB88-vdW": [3.1, 5.8, 7.7], "HSE06-D3(BJ)": [4.7, 7.2, 8.8], "ωB97M-V": [4.7, 7.1, 8.7], "spread": [3.2, 2.7, 2.2]}}}, "fastest_reaction_by_r²SCAN+rVV10_at_250_C": {"equation": "OH* + aniline → NHPh* + H₂O", "doubts": ["Some of these results are doubtful; see the notes after them."], "sort": "condensation of its N–H with the face's O–H group", "lengths_at_its_top_Å": {"N–H, parting": 1.34, "O–H, parting": 1.34, "Si–N, forming": 1.85, "H–O, forming": 1.18}, "desorption_barrier_of_the_by_product_eV": {"r²SCAN+rVV10": 0.5, "rev-vdW-DF2": 0.38, "optB88-vdW": 0.46, "HSE06-D3(BJ)": 0.39, "ωB97M-V": 0.47, "spread": "0.12 eV (24%)"}, "vibrations": "calculated", "log10_prefactor_per_second_at_250_C": 11.8, "notes_on_the_results": {"doubts": ["An approximate top stands in for its transition state, so its rate is rough.", "Its top is a saddle that a separate search of ours found, and wasn't converged again here."]}}, "other_reactions": [{"equation": "aniline → NHPh* + H*, by N–H scission, opening one of the face's Si–O bonds", "r²SCAN+rVV10": {"reaction_energy_eV": -0.46}, "notes_on_the_results": {"doubts": ["At 250 °C its product mostly falls back."]}}]}}, "inhibitor_layers": {"Mo(110)": {"form": "a layer of C₆H₆N from aniline, held by N–Mo and C–Mo bonds (aniline → C₆H₆N* + ½ H₂)", "molecules_in_the_cell": 4, "molecules_per_nm2": 2.6, "height_Å": 2.8, "bonds_to_the_face": {"N–Mo": {"for_each_molecule": 2.2, "mean_Å": 2.29}, "C–Mo": {"for_each_molecule": 9.5, "mean_Å": 2.43}}, "share_of_the_face_hidden_from_above": 0.93, "widest_opening_from_above_Å": 1.1, "widest_opening_with_one_missing_Å": 4.7, "energy_of_adding_the_first_eV": {"r²SCAN+rVV10": -3.3, "rev-vdW-DF2": -3.06, "optB88-vdW": -2.84, "spread": "0.46 eV (14%)"}, "loss_by_H₂O": {"equation": "C₆H₆N* + H₂O → aniline + OH*", "doubts": ["Some of these results are doubtful; see the notes after them."], "note": "In r²SCAN+rVV10 its top is crossed far faster than this, and the rate is set by the escape of what leaves.", "reaction_energy_with_the_by_product_adsorbed_eV": {"r²SCAN+rVV10": 0.42, "rev-vdW-DF2": 0.57, "optB88-vdW": 0.59, "spread": "0.17 eV (40%)"}, "reaction_energy_with_the_by_product_in_the_gas_eV": {"r²SCAN+rVV10": 2.07, "rev-vdW-DF2": 1.86, "optB88-vdW": 1.59, "spread": "0.48 eV (23%)"}, "the_same_with_the_product_settled_to_a_lower_form_which_the_rates_do_not_use_eV": {"r²SCAN+rVV10": 1.45, "rev-vdW-DF2": 1.27, "optB88-vdW": 1.01, "spread": "0.44 eV (30%)"}, "vibrations": "calculated", "notes_on_the_results": {"doubts": ["The layer is crowded, in that its weakest molecule gains 0.5 eV less than a lone one in r²SCAN+rVV10. Any one molecule's loss can relieve that, so a fast loss may only thin the layer."]}}}, "SiO₂": {"form": "a layer of C₆H₆N from aniline, held by N–Si bonds, in place of some of the face's OH (aniline + OH* → C₆H₆N* + H₂O)", "molecules_in_the_cell": 5, "molecules_per_nm2": 3.4, "height_Å": 3.9, "bonds_to_the_face": {"N–Si": {"mean_Å": 1.7}}, "hydrogen_bonds": {"the face's O–H to its N": {"for_each_molecule": 0.2, "mean_Å": 1.78}, "its N–H to the face's O": {"for_each_molecule": 0.2, "mean_Å": 2.17}}, "share_of_the_face_hidden_from_above": 0.81, "widest_opening_from_above_Å": 3.2, "widest_opening_with_one_missing_Å": 4.3, "energy_of_adding_the_first_eV": {"r²SCAN+rVV10": 0.11, "rev-vdW-DF2": 0.12, "optB88-vdW": -0.07, "HSE06-D3(BJ)": -0.05, "ωB97M-V": 0.0, "spread": "0.19 eV (173%)"}, "notes_on_the_results": {"doubts": ["By r²SCAN+rVV10 this form wouldn't be taken up in 100 s at 100 Pa and then stay for a second, between 100 and 300 °C, so the layer may not form.", "At 200 °C, with the inhibitor at 100 Pa and what it gives off at 0.1 Pa, this layer's free energy is about 0.4 eV a cell above that of a layer of 1 molecule, by r²SCAN+rVV10 and a lone molecule's thermal terms. So it would fill only with more of the inhibitor, or less of that gas."]}}}, "precursor_on_a_full_layer": {"Mo(110)": {"not_searched": ["The products of a reaction in which its Al–Cl bond parts didn't keep their bonds as DFT relaxed them."], "whole_molecule": {"held_by": "bonding of its Al to an inhibitor's N", "shortest_distances_Å": {"its Al to an inhibitor's N": 1.95}, "height_of_its_Al_above_the_undisturbed_layer's_highest_heavy_atom_Å": 2.0, "bader_charge_of_the_bound_molecule_e": -0.02, "binding_energy_eV": {"r²SCAN+rVV10": -1.89, "rev-vdW-DF2": -1.62, "optB88-vdW": -1.78, "spread": "0.27 eV (14%)"}, "vibrations": "estimated", "desorption": {"log10_prefactor_per_second_at_250_C": 16.9, "log10_rate_constant_per_second": {"r²SCAN+rVV10": [-4.4, -0.3, 2.5], "rev-vdW-DF2": [-1.3, 2.2, 4.6], "optB88-vdW": [-3.1, 0.7, 3.3], "spread": [3.1, 2.5, 2.1]}}}, "other_reactions": [{"doubts": ["Some of these results are doubtful; see the notes after them."], "r²SCAN+rVV10": {"reaction_energy_eV": -0.26}, "notes_on_the_results": {"doubts": ["At 250 °C its product mostly falls back.", "The search moved inhibitors by up to 3.0 Å across the face, and the energies include that. No barrier to those moves was calculated, so the layer may block more than this shows."]}}]}, "SiO₂": "It wasn't calculated, since this layer isn't shown to stay at any of these temperatures, by any of the methods."}, "precursor_on_a_layer_with_one_molecule_missing": {"Mo(110)": {"not_searched": ["No further reaction was searched, since in the learned potential the precursor reacts freely with the face itself."], "whole_molecule": {"held_by": "bonding of its Al to the face's Mo and bonding of its Cl to the face's Mo", "shortest_distances_Å": {"its Cl to the face's Mo": 2.65, "its Al to the face's Mo": 2.58}, "height_of_its_Al_above_the_undisturbed_layer's_highest_heavy_atom_Å": -0.1, "bader_charge_of_the_bound_molecule_e": -0.53, "binding_energy_eV": {"r²SCAN+rVV10": -3.31, "rev-vdW-DF2": -3.04, "optB88-vdW": -3.07, "spread": "0.27 eV (8%)"}, "vibrations": "estimated", "desorption": {"log10_prefactor_per_second_at_250_C": 16.9, "log10_rate_constant_per_second": {"r²SCAN+rVV10": [-21.3, -14.0, -9.0], "rev-vdW-DF2": [-18.1, -11.4, -6.9], "optB88-vdW": [-18.5, -11.7, -7.1], "spread": [3.2, 2.6, 2.1]}}}, "fastest_reaction_by_r²SCAN+rVV10_at_250_C": {"equation": "AlCl₃ → its products* (Al–Cl parted)", "doubts": ["Some of these results are doubtful; see the notes after them."], "sort": "the reaction of a pose as DFT relaxed it", "reaction_energy_eV": {"r²SCAN+rVV10": -3.38, "rev-vdW-DF2": -3.13, "optB88-vdW": -3.11, "spread": "0.27 eV (8%)"}, "vibrations": "estimated", "notes_on_the_results": {"doubts": ["No barrier was found on the path to its product, so its rate is an upper limit.", "That nothing hinders its way from the gas is the learned potential's finding alone."]}}, "other_reactions": [{"equation": "AlCl₃ → AlCl* + Cl* + Cl*", "r²SCAN+rVV10": {"reaction_energy_eV": -3.14}, "notes_on_the_results": {"doubts": ["At 250 °C its product mostly falls back."]}}]}, "SiO₂": "It wasn't calculated, since this layer isn't shown to stay at any of these temperatures, by any of the methods."}, "comparison": {"about": "These are calculated steps on ideal slabs, and no forecast of whether or where a film grows, even where the methods agree. A rule that we built on such steps called 22 of 50 published cases of selective deposition rightly (44%), where always saying “no selectivity” gets 25. What follows comes from the same states as the rates above. The precursor's uptake is how often an empty site gains it for at least a second. Where the bound molecule stays that long, every collision is assumed to count, less any that a calculated saddle before that state turns back. Otherwise it's the collisions times the chance of its likeliest reaction that leaves its central atom there. It has a range where a product can fall back or carry that atom off, or where the whole molecule, if it ignored its neighbours, would fill most sites but leaves within a second, as the further step that uses that state up takes a second or no time. Where r²SCAN+rVV10 has a by-product leave within that second, its calculated exit is the further step, and gives no range. By our own criterion the inhibitor stays where a lone molecule takes the layer's form within 100 s at 100 Pa, and then can't return to the gas within a second. A form that loses an H to a metal, or an acidic one to a bare metallic nitride's N or a metal's adsorbed O (whose hop to the metal is assumed), stays instead unless it's over 0.2 eV uphill in free energy, with that H adsorbed or gone as H₂ at 0.1 Pa, and always where we lack the H's energy. The layer is then taken to be complete, unless heat removes one of its molecules, or takes one over the top of a scission on a metal (other than a β hydrogen's), within a second, which may only thin it, and the precursor then has no rate. Nor has it where a form that wouldn't last crosses such a top, or loses one of two fragments other than H, sooner than it returns to the gas. Otherwise, where no form stays the surface is taken to be clean, though a few molecules may still break there, and where only another form does, whose layer wasn't calculated, the precursor has no rate. A layer is full by our own cut-off on what a further molecule gains, and a missing molecule's site is as it was before the inhibitor came. Further bonds, cross-links and reactions of a molecule's leftover ligands are left out, and only a few sorts of loss were searched. A form that has given off a by-product is assumed not to return, though on a hydroxylated oxide it might, by taking a neighbouring OH's proton.", "the_inhibitor's_fate": {"Mo(110)": {"note": "These leave out its decomposition, which has no calculated rate.", "r²SCAN+rVV10": ["stays unless it decomposes", "stays unless it decomposes", "stays unless it decomposes"], "rev-vdW-DF2": ["stays unless it decomposes", "stays unless it decomposes", "stays unless it decomposes"], "optB88-vdW": ["stays unless it decomposes", "stays unless it decomposes", "stays unless it decomposes"]}, "SiO₂": {"r²SCAN+rVV10": ["reacts too slowly to stay", "reacts too slowly to stay", "reacts too slowly to stay"], "rev-vdW-DF2": ["reacts too slowly to stay", "reacts too slowly to stay", "reacts too slowly to stay"], "optB88-vdW": ["reacts too slowly to stay", "reacts too slowly to stay", "reacts too slowly to stay"], "HSE06-D3(BJ)": ["reacts too slowly to stay", "reacts too slowly to stay", "reacts too slowly to stay"], "ωB97M-V": ["reacts too slowly to stay", "reacts too slowly to stay", "reacts too slowly to stay"]}}, "log10_of_the_precursor's_uptake_on_Mo(110)_over_that_on_SiO₂": {"without the inhibitor": {"r²SCAN+rVV10": [0.0, 0.0, 0.0], "rev-vdW-DF2": [0.0, 0.0, 0.0], "optB88-vdW": [0.0, 0.0, 0.0], "spread": [0.0, 0.0, 0.0]}}, "at_250_C": {"the inhibitor": "By r²SCAN+rVV10, on Mo(110) the inhibitor stays unless it decomposes, and on SiO₂ it reacts too slowly to stay. On Mo(110) no rate is given for the layer's loss by heat. On SiO₂ the inhibitor would react in about 10^4.9 s, so a longer dose or a slightly lower barrier would leave some of it. On SiO₂ the inhibitor's own barrier is rough, as its top is no saddle.", "without the inhibitor": "By r²SCAN+rVV10, on Mo(110) the precursor binds by 2.9 eV and stays, and is assumed to be taken up at every collision, which is an upper limit, as any barrier on its way in is left out. On SiO₂ the precursor binds by 1.9 eV and stays, and is assumed to be taken up at every collision, which is an upper limit, as any barrier on its way in is left out. Its calculated uptake is within tenfold on the two by all 3 methods. It's over 1 s⁻¹ on both by all 3 methods."}}}